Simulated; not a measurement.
{"formula": "KUBr6", "space_group": "Cc", "property": "magnetic ground state among collinear orders", "method": {"name": "r²SCAN+rVV10", "program": "dft", "known_error": "On compounds of Ce, Yb and the actinides in our tests, it told rightly whether a magnet has a net moment or is an antiferromagnet in 29 of 41, and gave moments to 30 of 43 that have no magnetic order. Its competing phases and elements may have used any of our builds. Put on one zero, their energies agreed within 0.13 meV per atom in nine of ten, but about one magnetic run in fifty ended in another state."}, "notes": ["The moments are spins alone, and a site's is that within a sphere whose radius is about 0.4 of its atom's shortest bond.", "A label such as Br1 counts that element's sites, in the structure's order.", "The values with spin–orbit coupling rest on a further run, with no atom moved and the spins started along c. All the others leave it out. A small change in an actinide's spin doesn't show that the coupling matters little.", "A partly filled 5f shell has several states in r²SCAN, and a calculation can end in one that is up to 0.1 eV per atom above the lowest, with another gap and another ranking of the magnetic orders.", "The moments on uranium are the spins alone, without the orbital moment, which opposes the spin and is usually as large or larger. The real moments on uranium, and their order, may be quite different, or they may vanish.", "r²SCAN puts the filled 5f levels of uranium too high and the empty ones too low, so the real gap may be much wider than r²SCAN's, as it was by 1.5 to 2 eV in our tests of three dioxides.", "With spin–orbit coupling a gap in r²SCAN+rVV10 is usually too narrow, so it needn't be nearer the real one than the gap without."], "caution": "Some of these results are doubtful; see the notes after them.", "values": {"magnetic_order": "antiferromagnetic", "kind_of_order_is_decided_in_this_method": true, "net_moment_μB_per_formula_unit": 0.0, "site_moments_μB": {"U": [1.2, -1.2], "Br1": [0.04, -0.04], "Br2": [0.04, -0.04], "Br3": [0.04, -0.04], "Br4": [0.04, -0.04], "Br5": [0.05, -0.05], "Br6": [0.04, -0.04]}, "with_spin_orbit": {"sizes_of_spin_moments_μB": {"U": 1.09}}, "without_it_on_the_same_k_points": {"sizes_of_spin_moments_μB": {"U": 1.2}}, "list_of_orders": [{"order": "the ground state's order (spins opposed in none of the U–U pairs at 6.61 Å and all at 7.45 Å)", "energy_meV_per_magnetic_atom": -0.9}, {"order": "spins opposed in half of the U–U pairs at 6.61 Å and half at 7.45 Å", "energy_meV_per_magnetic_atom": -0.7}, {"order": "spins opposed in half of the U–U pairs at 6.61 Å and all at 7.45 Å", "energy_meV_per_magnetic_atom": -0.7}, {"order": "spins opposed in all of the U–U pairs at 6.61 Å and all at 7.45 Å", "energy_meV_per_magnetic_atom": -0.6}, {"order": "parallel spins", "energy_meV_per_magnetic_atom": 0}]}, "structure": {"cell": {"a": 7.504, "b": 12.882, "c": 12.673, "beta": 103.12}, "sites": [["K", "4a", 0, 0.0931, 0], ["U", "4a", 0.0315, 0.4266, 0.0923], ["Br", "4a", 0.0587, 0.4023, 0.4754], ["Br", "4a", 0.2025, 0.3166, 0.9632], ["Br", "4a", 0.2085, 0.1202, 0.459], ["Br", "4a", 0.3612, 0.4671, 0.2256], ["Br", "4a", 0.3586, 0.0451, 0.2099], ["Br", "4a", 0.4885, 0.2428, 0.706]], "relaxed_in": "r²SCAN+rVV10", "starting_structure": "a guess, made by putting other elements into another crystal's structure, and relaxing or resizing it with learned potentials"}, "ground_state": {"method": "r²SCAN+rVV10", "program": "dft", "energy_above_hull_meV_per_atom": 0}, "notes_on_the_results": {"notes": ["By their coarse meshes of k-points, the list's energies can be several meV off.", "The lowest orders that were compared lie within 1 meV per magnetic atom of each other, so in this method the crystal would order only below about 10 K, if at all, unless other pairs of spins couple more strongly.", "The crystal's relaxation moved far from the starting structure.", "The crystal's strongest bonds, judged by their lengths, formed layers before its relaxation, and now form a three-dimensional network.", "Spins are parallel out to 6.61 Å, and opposed in all of the U–U pairs at 7.45 Å and in none at 7.50 Å. The spins form alternating (100) layers, 3.7 Å apart. With its spins parallel, the net moment is 1.00 μB per formula unit, which counts the spin outside the spheres too.", "This is the lowest state found from 13 collinear starts. The list's distances and energies, per U, are from rougher runs with fewer k-points, on the structure relaxed from parallel spins. With the full k-points, and relaxed only where that promised a gain, this state lies 0.9 meV per U below parallel spins. Relaxing this order promised next to no gain, so its structure is the one to which the parallel start relaxed. The list leaves out further states, from −0.6 up."]}}